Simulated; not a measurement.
{"formula": "BaSrCaMgSi2O8", "space_group": "P3m1", "property": "second-order optical susceptibility", "method": {"name": "r²SCAN perturbation theory to third order, for the electrons at low frequency with the ions held", "program": "The DFT code, with our own scripts for the figures over directions", "known_error": "In our tests on 17 crystals with gaps over 1.5 eV in r²SCAN, a main entry was typically 15% from the one measured with infrared light and at worst 3 times it, in NaNO₂, and small entries were far rougher."}, "notes": ["The response has local fields but no excitons, and keeps r²SCAN's own gap, which is about 5.7 eV on its k-mesh, though a mesh can miss the band edges.", "d is half of χ⁽²⁾, in Voigt's notation with x along a and z along c. Symmetry, and Kleinman's at low frequency, gives the entries that aren't listed, and all change sign in the inverted crystal.", "A powder's d is Kurtz and Perry's root mean square over orientations, which ignores phase matching. The largest d is a size, without its sign.", "Miller's ratio is the powder's d over the cube of the mean linear susceptibility.", "The remaining notes are on the crystal's structure and ground state.", "The gap in r²SCAN is typically 20 to 30% too narrow, by our tests."], "caution": "Some of these results are doubtful; see the notes after them.", "structure": {"cell": {"a": 5.463, "c": 6.908}, "sites": [["Ba", "1a", 0, 0, 0], ["Sr", "1b", "1/3", "2/3", 0.3441], ["Ca", "1c", "2/3", "1/3", 0.6645], ["Mg", "1a", 0, 0, 0.5009], ["Si", "1b", "1/3", "2/3", 0.7739], ["Si", "1c", "2/3", "1/3", 0.2262], ["O", "1b", "1/3", "2/3", 0.0046], ["O", "1c", "2/3", "1/3", 0.9923], ["O", "3d", 0.1747, 0.8253, 0.6783], ["O", "3d", 0.8247, 0.1753, 0.3231]], "relaxed_in": "r²SCAN", "starting_structure": "a calculated one from the Materials Project"}, "values": {"powder_d_pm_per_V": 0.16, "largest_d_with_pump_and_harmonic_polarised_alike_pm_per_V": 0.22, "light_polarised_for_that_d": "at θ = 63° from z and φ = −30° from x", "d_pm_per_V": {"d22": -0.14, "d31": -0.11, "d33": -0.08}, "refractive_indices_for_light_polarised": {"across c": 1.763, "along c": 1.806}, "miller_ratio_pm_per_V": 0.015}, "ground_state": {"method": "r²SCAN", "program": "dft", "energy_above_hull_meV_per_atom": 14, "magnetic_order": "none"}, "notes_on_the_results": {"notes": ["A vibration at Γ is imaginary, at 136i cm⁻¹, so in r²SCAN the crystal would distort, unless zero-point motion or heat holds it. The values are for the structure as it stands."]}, "run_times": {"this_property": ["r²SCAN DFPT Raman tensors and χ⁽²⁾ with their ground state (14 atoms, 3×3×3 k-mesh, 100-point k-mesh for the density and further k-points of its own for the field's response): 44 s on 16 vCPUs (Intel Xeon)."]}}